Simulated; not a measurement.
{"formula": "BaIr2B2", "space_group": "I4/mmm", "property": "electron–phonon coupling and superconductivity", "method": {"name": "Harmonic phonons and their coupling to the electrons by linear response in r²SCAN, without spin–orbit coupling, and then the isotropic Eliashberg equations, with an assumed μ* of 0.13, the conventional value (arXiv:cond-mat/9604124), which we take at the phonons' root mean square energy", "program": "dft", "known_error": "In our tests on 39 superconductors it gave 0.3 to 5.5 times the measured transition temperature, and typically 1.3 times, on 20 its λ was typically 1.5 times the value inferred from experiment, and a few metals that hardly superconduct, or don't, got transitions of up to 12 K."}, "notes": ["The mesh of phonons stands for a supercell 11 Å wide. The electrons' smearing of 0.4 eV, with which the phonons were calculated, can hide a weak charge-density wave. For the sums over the Fermi surface, the phonons and their coupling were interpolated onto a much denser mesh.", "The anisotropic transition temperature is from equations that let the gap vary over the Fermi surface, and follow the density of states away from the Fermi level.", "Spin–orbit coupling is left out, which may matter with Ir.", "A transition temperature of zero means that none was found down to 0.1 K."], "values": {"electron_phonon_coupling_lambda": 0.3, "lambda_by_the_element_that_moves": {"Ba": 0.07, "Ir": 0.11, "B": 0.13}, "three_lowest_branches_share_of_lambda_percent": 21, "most_strongly_coupled_share_of_the_zone_that_gives_half_of_lambda_percent": 32, "superconducting_temperature_K": 0.0, "superconducting_temperature_at_other_mu_star_K": {"0.10": 0.11, "0.16": 0}, "superconducting_temperature_anisotropic_K": 0.12, "sommerfeld_coefficient_with_phonon_enhancement_mJ_per_K2_per_mol_of_formula_units": 3.4, "states_of_both_spins_at_fermi_level_per_eV_per_atom": 0.22, "plasma_energy_eV": 3.2, "root_mean_square_fermi_speed_1e6_m_per_s": 0.57, "coupling_weighted_logarithmic_mean_phonon_energy_meV": 24, "coupling_weighted_root_mean_square_phonon_energy_meV": 37, "lambda_times_mean_square_phonon_energy_meV2": 420, "phonon_energy_below_which_half_of_lambda_lies_meV": 23, "highest_phonon_energy_meV": 85}, "structure": {"cell": {"a": 3.936, "c": 11.466}, "sites": [["Ba", "2a", 0, 0, 0], ["Ir", "4d", 0, 0.5, 0.25], ["B", "4e", 0, 0, 0.3174]], "relaxed_in": "r²SCAN", "starting_structure": "a calculated one from the Materials Project"}, "ground_state": {"method": "r²SCAN", "program": "dft", "energy_above_hull_meV_per_atom": 0, "magnetic_order": "none"}, "notes_on_the_results": {"notes": ["With an eighth of the points on the mesh for the Fermi surface, λ comes out 3% lower. The full mesh's density of states is within 3% of the converged one. The phonons' own mesh wasn't refined. At q = (0.5, 0, 0.5) in the reciprocal axes of the cell that is given, where a distortion would double the primitive cell, the phonons are merely interpolated, so an instability there could be missed."]}, "run_times": {"this_property": ["r²SCAN single point, 2 runs (5 atoms): 5 s (100 k-points) and 10 s (972 k-points) on 4 vCPUs (AMD EPYC).", "r²SCAN relaxation (5 atoms, 400 k-points, 3 steps): 8 s on 4 vCPUs (AMD EPYC).", "r²SCAN DFPT electron–phonon coupling with its ground state, Boltzmann resistivity and Eliashberg equations (5 atoms, 432 k-points, 16-point q-mesh, 8,192-point fine k- and q-mesh): 40 min on 16 vCPUs (AMD EPYC).", "Together these used 11 vCPU-hours."]}}